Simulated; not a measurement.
{"formula": "CaIn2P2", "space_group": "P6_3/mmc", "property": "lattice thermal conductivity", "of": {"temperature_K": 600}, "method": {"name": "the phonons' Boltzmann equation with three-phonon, four-phonon and isotope scattering, and wave-like tunnelling between branches, on forces from r²SCAN", "program": "The DFT code, phono3py 4.13 and FourPhonon 1.3, with our own scripts for the force constants", "known_error": "In our test of r²SCAN near 300 K on 44 crystals that are bonded in three dimensions, it lay typically 13% above single crystals' measured values and 50% above polycrystals', and one in ten was off by a factor of 2."}, "notes": ["The conductivity is a mean over directions, for the perfect lattice as it is at 0 K, whether or not that survives to this temperature.", "The force constants were fitted to the forces in 68 randomly displaced supercells, with Born charges found by perturbation theory with r²SCAN.", "The strongest bonds set the cubic forces' share, which says little of a loosely held atom.", "The carriers' medians are weighted by the heat that each mode carries, and that of the free path needn't be the product of the other two. These medians follow whichever modes still carry the heat, so more scattering can raise them.", "Branches are counted from the lowest at each wavevector.", "The phonons' mesh has 867 wavevectors, and a listed mode's share of the heat is that of all its equivalent wavevectors together. The modes nearest Γ also stand for the longer waves that the mesh misses, so their shares, and those of the lowest frequencies, depend on the mesh.", "Tunnelling between branches is in the conductivity, and is left out of the shares of the heat and of the medians.", "The grains' walls are taken to scatter every phonon. The values by axis within one grain have the bulk crystal's tunnelling.", "Wavevectors q are in the reciprocal axes of the conventional cell."], "caution": "Some of these results are doubtful; see the notes after them.", "values": {"conductivity_W_per_m_K": 2.8, "conductivity_by_axis_W_per_m_K": {"a": 3.0, "b": 3.0, "c": 2.6}, "isotopically_pure_conductivity_W_per_m_K": 2.9, "conductivity_in_100_nm_grains_W_per_m_K": 1.9, "conductivity_by_axis_within_one_100_nm_grain_W_per_m_K": {"a": 2.1, "b": 2.1, "c": 1.5}, "frequency_below_which_heat_is_carried_in_100_nm_grains_cm-1": {"50%": 61, "90%": 163}, "percent_of_heat_by_the_lowest_three_branches_in_100_nm_grains": 44, "lattice_thermal_diffusivity_mm2_per_s": 1.7, "isochoric_heat_capacity_MJ_per_m3_K": 1.64, "heat_carriers": {"median_free_path_nm": 34, "median_speed_km_per_s": 2.6, "median_lifetime_ps": 12, "percent_of_heat_capacity_that_carries_half_the_heat": 0.61}, "frequency_below_which_heat_is_carried_cm-1": {"50%": 44, "90%": 117}, "percent_of_heat_by_frequency_cm-1": {"0 to 20": 12, "20 to 40": 31, "40 to 60": 22, "60 to 80": 14, "80 to 100": 8, "100 to 120": 3, "120 to 140": 1, "140 to 160": 2, "160 to 180": 1, "180 to 200": 2, "over 200": 4}, "percent_of_heat_by_branch": {"1": 18, "2": 21, "3": 18, "4": 7, "5": 11, "6": 1, "7 to 30": 23}, "modes_that_carry_the_most_heat": [{"branch": 3, "at": "q = (1/17, 0, 0)", "equivalent_wavevectors": 6, "frequency_cm-1": 28, "speed_km_per_s": 4.9, "lifetime_ps": 38, "percent_of_heat": 6.5}, {"branch": 2, "at": "q = (1/17, 0, 1/3)", "equivalent_wavevectors": 12, "frequency_cm-1": 26, "speed_km_per_s": 2.9, "lifetime_ps": 50, "percent_of_heat": 5.9}, {"branch": 2, "at": "q = (1/17, 0, 0)", "equivalent_wavevectors": 6, "frequency_cm-1": 17, "speed_km_per_s": 3.0, "lifetime_ps": 92, "percent_of_heat": 5.7}, {"branch": 5, "at": "q = (1/17, 0, 1/3)", "equivalent_wavevectors": 12, "frequency_cm-1": 41, "speed_km_per_s": 4.5, "lifetime_ps": 17, "percent_of_heat": 5.0}, {"branch": 3, "at": "q = (0, 0, 1/3)", "equivalent_wavevectors": 2, "frequency_cm-1": 32, "speed_km_per_s": 5.0, "lifetime_ps": 58, "percent_of_heat": 4.7}, {"branch": 1, "at": "q = (1/17, 0, 0)", "equivalent_wavevectors": 6, "frequency_cm-1": 15, "speed_km_per_s": 2.7, "lifetime_ps": 65, "percent_of_heat": 3.3}, {"branch": 1, "at": "q = (1/17, 0, 1/3)", "equivalent_wavevectors": 12, "frequency_cm-1": 24, "speed_km_per_s": 2.8, "lifetime_ps": 28, "percent_of_heat": 3.0}, {"branch": 1, "at": "q = (1/17, 1/17, 1/3)", "equivalent_wavevectors": 12, "frequency_cm-1": 32, "speed_km_per_s": 2.4, "lifetime_ps": 37, "percent_of_heat": 2.4}], "heat_capacity_weighted_anharmonic_linewidth_percent_of_frequency": 3.4, "cubic_forces_at_classical_thermal_displacements_percent_of_harmonic": 27, "four_phonon_percent_of_heat_carrying_phonons_scattering": 10, "tunnelling_percent_of_conductivity": 5}, "structure": {"cell": {"a": 4.048, "c": 17.479}, "sites": [["Ca", "2a", 0, 0, 0], ["In", "4f", "1/3", "2/3", 0.1701], ["P", "4f", "1/3", "2/3", 0.6027]], "relaxed_in": "r²SCAN", "starting_structure": "a measured one from the Crystallography Open Database"}, "ground_state": {"method": "r²SCAN", "program": "dft", "energy_above_hull_meV_per_atom": 0, "magnetic_order": "none"}, "notes_on_the_results": {"notes": ["The conductivity would be 11% higher without four-phonon scattering, and unchanged in the relaxation-time approximation.", "Our own correction for the longest sound waves, which phono3py's mesh samples poorly, gives 15% of the conductivity.", "Tunnelling isn't calculated again for the mean values without four-phonon scattering, with one isotope of each element and in grains, but is held at 0.15 W/(m K).", "By the fitted force constants, the lowest optical mode at Γ is 40 cm⁻¹, moving the atoms mostly perpendicular to c, with 71% of its kinetic energy on In, 16% on P and 13% on Ca; and the lowest mode of the waves that double the cell, at A, is 25 cm⁻¹, moving the atoms mostly perpendicular to c, with 71% of its kinetic energy on In, 18% on P and 12% on Ca. Under 40 cm⁻¹ the fit can be off by tens of cm⁻¹, and can hide a weak instability.", "A separate calculation of its harmonic spectrum, by frozen waves, found no imaginary mode at its own wavevectors.", "The remaining notes are on the crystal's structure and ground state.", "At its size, the gap in r²SCAN is typically 20 to 40% too narrow, by our tests, and can be under half the real one."]}, "run_times": {"this_property": ["Drawing of randomly displaced supercells: 1 s on 4 vCPUs (AMD EPYC).", "r²SCAN single point, 46 runs: from 16 s (30 atoms, 8 k-points) to 32 s (40 atoms, 6 k-points) on 4 vCPUs (AMD EPYC), summing to 17 min.", "r²SCAN single point, 26 runs: from 8 s (40 atoms, 8 k-points) to 33 s (50 atoms, 24 k-points) on 16 vCPUs (AMD EPYC), summing to 6.0 min.", "r²SCAN DFPT permittivity and Born charges with their ground state (10 atoms, 128 k-points, further k-points of its own for the field's response): 34 s on 16 vCPUs (AMD EPYC).", "phono3py and FourPhonon, phonon Boltzmann transport with three-phonon scattering and randomly sampled four-phonon processes, after a fit of force constants to given forces (10 atoms, 867 three-phonon q-points): 2.2 min on 16 vCPUs (AMD EPYC).", "Together these used 3.5 vCPU-hours."]}}